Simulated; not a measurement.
{"formula": "BeI2", "space_group": "Ibam", "property": "point defect", "of": {"defect": "O on I's site"}, "method": {"name": "DD-RSH-CAM supercell at one k-point, with the atoms held where r²SCAN+rVV10 left them after a search in PBEsol, and corrected for its size", "program": "VASP 6.6.1, with our DFT code for the band gap and the permittivities, and pydefect 0.10.1 for the correction", "known_error": "Four deep acceptors' levels were 0.4 to 1.2 eV deeper than measured."}, "notes": ["Charges from +1 to −1 were calculated, in a supercell of 48 atoms whose images lie 12.0 Å apart. There, at one mean-value k-point, away from Γ, VASP relaxed twelve defect structures with PBEsol, and then, with r²SCAN+rVV10, the best at each charge that the defect held. A relaxation stops, often at its first step in the second functional, once it is predicted to gain under 4 meV more in the first or 8 meV in the second, and that gain is counted. One that runs out of steps may have up to 50 meV left. The size correction (after Kumagai and Oba) uses a static permittivity of 4.0 to 6.1 by axis.", "Only the nearest neighbours are listed, so longer bonds may be left out.", "The remaining notes are on the crystal's structure and ground state.", "A real form can lie above another if it is made at high pressure or temperature. DFT can also misrank two forms, as r²SCAN puts rutile above anatase, and hcp Co above bcc.", "The gap of a halide in r²SCAN+rVV10 is typically 25 to 35% too narrow, by our tests.", "With spin–orbit coupling a gap in r²SCAN+rVV10 is usually too narrow, so it needn't be nearer the real one than the gap without."], "caution": "Some of these results are doubtful; see the notes after them.", "structure": {"cell": {"a": 5.985, "b": 11.329, "c": 6.01}, "sites": [["Be", "4a", 0, 0, 0.25], ["I", "8j", 0.224, 0.1186, 0]], "relaxed_in": "r²SCAN+rVV10", "starting_structure": "a measured one from the Crystallography Open Database"}, "values": {"host_band_gap_eV": 5.88, "stable_charges": [0, -1], "further_charges_may_be_stable": true, "transition_levels": [{"charges": "0/-1", "above_valence_band_eV": 1.83, "below_conduction_band_eV": 4.06}]}, "ground_state": {"method": "r²SCAN+rVV10", "program": "our DFT code", "energy_above_hull_meV_per_atom": 13, "magnetic_order": "none"}, "notes_on_the_results": {"notes": ["VASP then ran DD-RSH-CAM on three of the defect's structures and on the perfect cell, with the atoms held. Those are the states that were stable in r²SCAN or might become so, and the hybrid hasn't tested any other charge. The valence-band top is the perfect cell's highest level, moved by r²SCAN's step from its k-point to the true top, and the gap of 5.9 eV is DD-RSH-CAM's by our DFT code. These values leave out spin–orbit coupling, which narrows the ground state's gap by 0.34 eV. DD-RSH-CAM's share of exact exchange falls from 100% at short range to 27% at long range, which is the inverse of the crystal's electronic permittivity, and is half way between at 0.4 Å.", "As the Fermi level rises through the gap, the defect's charge goes from 0 to −1. (0/−1) lies 1.83 eV above the valence-band top and 4.06 eV below the conduction-band bottom. No positive state was found to be stable in the gap (but no starting structure put a second hole into the first one's distortion).", "Counting from the valence-band top, the study from r²SCAN+rVV10's energies, in HSE06's gap of 4.8 eV, has (0/−1) at 1.85 eV. That puts (0/−1) 2.92 eV below HSE06's conduction-band bottom. That study's energy at a charge of 0 isn't plain r²SCAN's, whose self-interaction tends to spread a carrier. The trapped hole's energy is taken from its orbital, as calculated in the same structure without that carrier.", "At a charge of −1, it has 2 Be at 1.46 Å, where I had 2 Be at 2.42 Å, and lies 1.0 Å off the site. At a charge of 0, with one unpaired electron and 87% of the atoms' spin on one I and one O, it has 2 Be at 1.46 Å, where I had 2 Be at 2.42 Å, and lies 1.5 Å off the site.", "At a charge of −1, DD-RSH-CAM leaves a force of 1.3 eV/Å, net of any in the perfect cell, on an atom, so that state might gain up to some tenths of an eV by relaxing. With self-interaction taken out, the study in r²SCAN traps a hole 1.85 eV from the valence-band top, at a charge of 0. Methods can differ by half an eV or more on such a carrier, even on one structure.", "At a charge of +1, r²SCAN+rVV10's own state would be stable. It is left out, since this method can't put a further hole's energy on the same footing as the trapped first one's, so the defect may well turn positive.", "The remaining notes are on the crystal's structure and ground state.", "The crystal lies 13 meV per atom above another structure of this formula, a measured one (COD 1526855) in space group I4_1/acd."]}, "run_times": {"this_property": ["Our DFT code, r²SCAN DFPT permittivity and Born charges with their ground state (6 atoms, 48 k-points, further k-points of its own for the field's response): 19 s on 4 vCPUs (AMD EPYC).", "Our DFT code, RPA@r²SCAN dielectric matrix at one q-point with its ground state (6 atoms, 4 k-points, 850 empty bands, 150 eV screening cutoff): 13 s on 16 vCPUs (Intel Xeon).", "Our DFT code, DD-RSH-CAM single point (6 atoms, 32 k-points): 23 s on 16 vCPUs (Intel Xeon).", "Our DFT code, DD-RSH-CAM's screened stand-in single point with band energies (6 atoms, 32 k-points, bands at 4 k-points): 53 s on 16 vCPUs (Intel Xeon).", "Our DFT code, r²SCAN single point, 2 runs (6 atoms): 6 s (48 k-points) and 10 s (200 k-points) on 4 vCPUs (AMD EPYC).", "Our DFT code, r²SCAN single point with band energies, 3 runs (6 atoms, 48 k-points): from 6 s (bands at 11 k-points) to 11 s (bands at 77 k-points) on 4 vCPUs (AMD EPYC), summing to 24 s.", "Our DFT code, HSE06 single point with band energies (6 atoms, 32 k-points, bands at 4 k-points): 47 s on 16 vCPUs (Intel Xeon).", "Our DFT code, r²SCAN single point with band energies (6 atoms, 5×5×5 k-mesh, bands at 4 k-points): 6 s on 4 vCPUs (Intel Xeon).", "Our DFT code, r²SCAN DFPT Γ-point phonons, permittivity and Born charges with their ground state (6 atoms, 48 k-points, further k-points of its own for the field's response): 17 s on 16 vCPUs (Intel Xeon).", "pydefect, finite-size charge corrections, 16 runs: 2 to 4 s each on 4 vCPUs (AMD EPYC), summing to 41 s.", "Its runs, timed or not, include those on the perfect crystal, and the semilocal search for the defect's structures."]}}